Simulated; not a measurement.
{"formula": "Ag2BeSiTe4", "space_group": "I-4", "property": "vacancy", "of": {"defect": "Be vacancy", "charge": 0}, "method": {"name": "r²SCAN+rVV10 supercell, relaxed in a fixed cell", "program": "dft", "known_error": "In 25 pure metals the vacancy's energy was 0.3 eV from the measured one on average and up to 1.1 eV off, and five vacancies other than O's in compounds with a gap were 0.2 to 1.1 eV too low; no alloy or metallic compound was checked, and of magnetic compounds only two oxides, whose O vacancies were 0.3 and 0.9 eV too high."}, "notes": ["It is in a supercell of 64 atoms that repeats every 12.5 Å.", "In the compound the chemical potential of Be is at most its element's, and wherever it is lower, the vacancy costs less by as much.", "This functional tends to spread holes that may really be localised, with a distortion and a deep level, and no starting structure was made to localise a single one.", "Only the neutral defect was calculated, though in a crystal with a gap a charged one may cost less.", "The values leave out spin–orbit coupling.", "The remaining notes are on the crystal's structure and ground state.", "r²SCAN+rVV10 puts Cu's and Ag's filled d levels too high, so such a compound's gap is typically 0.6 to 1.1 eV too narrow, and can close.", "With spin–orbit coupling a gap in r²SCAN+rVV10 is usually too narrow, so it needn't be nearer the real one than the gap without."], "caution": "Some of these results are doubtful; see the notes after them.", "values": {"formation_energy_with_its_atom_put_in_its_element_eV": 1.45, "the_same_with_no_atom_moved_eV": 1.86, "element_as": "hcp Be (space group P6_3/mmc)", "change_of_net_moment_muB": 0.0}, "structure": {"cell": {"a": 6.231, "c": 11.378}, "sites": [["Ag", "2a", 0, 0, 0], ["Ag", "2c", 0, 0.5, 0.25], ["Be", "2b", 0, 0, 0.5], ["Si", "2d", 0, 0.5, 0.75], ["Te", "8g", 0.2119, 0.2455, 0.6205]], "relaxed_in": "r²SCAN+rVV10", "starting_structure": "a calculated one from the Alexandria database"}, "ground_state": {"method": "r²SCAN+rVV10", "program": "dft", "energy_above_hull_meV_per_atom": 4, "magnetic_order": "none"}, "notes_on_the_results": {"notes": ["Relaxing moves the nearest atoms: 4 Te by 0.15 Å inwards.", "The crystal's gap in r²SCAN+rVV10 is 1.25 eV, and the vacancy leaves 2.0 holes in the valence band or near it. Electrons or holes crowd the band of so small a cell, and an estimate of that, 0.13 eV, has been taken off the energy. Even so, the vacancy's energy can lie 0.5 eV from a lone one's.", "A learned potential (PET-OMat) gave DFT its first guess, and found no other low minimum by pushing the atoms around this vacancy. Two further starting structures for DFT had a new bond between two of the vacancy's anions. Those gave no clearly lower form."]}, "run_times": {"this_property": ["The learned potential PET-OMat, relaxations of a supercell with a vacancy (63 atoms, 1 defect position): 46 s on 16 vCPUs (AMD EPYC).", "r²SCAN+rVV10 relaxation in a fixed cell, 4 runs (9 k-points): from 34 s (63 atoms, 4 steps) to 2.0 min (63 atoms, 10 steps) on 16 vCPUs (AMD EPYC), summing to 5.2 min.", "r²SCAN+rVV10 single point, 8 runs (63 atoms): from 23 s (9 k-points) to 1.9 min (9 k-points, spin-polarised) on 16 vCPUs (AMD EPYC), summing to 9.3 min.", "r²SCAN+rVV10 single point, 2 runs (8 atoms): 9 s (72 k-points) and 10 s (128 k-points) on 4 vCPUs (AMD EPYC).", "Together these used 4.1 vCPU-hours.", "Its runs, timed or not, include those on the perfect crystal, but not any shared ones behind its element's energy."]}}